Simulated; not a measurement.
{"formula": "NbRuRhCu", "space_group": "Pmmm", "property": "magnetic ground state among collinear orders", "method": {"name": "r²SCAN", "program": "dft", "known_error": "On metals with no moment on V to Ni or in an f shell in our tests, it told rightly whether a magnet has a net moment or is an antiferromagnet in 4 of 7, gave moments to 7 of 18 that have no magnetic order, and made weak magnets' moments several times too large. Its competing phases and elements may have used any of our builds. Put on one zero, their energies agreed within 0.13 meV per atom in nine of ten, but about one magnetic run in fifty ended in another state."}, "notes": ["The moments are spins alone, and a site's is that within a sphere whose radius is about 0.4 of its atom's shortest bond."], "caution": "Some of these results are doubtful; see the notes after them.", "structure": {"cell": {"a": 3.557, "b": 3.928, "c": 4.016}, "sites": [["Nb", "1a", 0, 0, 0], ["Ru", "1f", 0.5, 0.5, 0], ["Rh", "1d", 0.5, 0, 0.5], ["Cu", "1g", 0, 0.5, 0.5]], "relaxed_in": "r²SCAN", "starting_structure": "a calculated one from the Alexandria database"}, "values": {"magnetic_order": "ferromagnetic", "kind_of_order_is_decided_in_this_method": true, "net_moment_μB_per_formula_unit": 0.5, "magnetisation_T": 0.1, "site_moments_μB": {"Nb": -0.08, "Ru": 0.36, "Rh": 0.18, "Cu": 0.07}, "spin_polarisation_at_fermi_level_percent": -46, "list_of_orders": [{"order": "parallel spins", "energy_meV_per_magnetic_atom": 0}, {"order": "no moments", "energy_meV_per_magnetic_atom": 15.6}]}, "ground_state": {"method": "r²SCAN", "program": "dft", "energy_above_hull_meV_per_atom": 57}, "notes_on_the_results": {"notes": ["By their coarse meshes of k-points, the list's energies can be several meV off.", "The polarisation is averaged over about 0.1 eV, and is negative since it favours the minority spin.", "DFT often gives a metal weak moments that the real one lacks, so this one's may not be real.", "This is the lowest state found from 11 collinear starts. The list's distances and energies, per Ru, are from rougher runs with fewer k-points, on the structure relaxed from parallel spins. With the two compared states relaxed and with the full k-points, the best other state lies 11.7 meV per Ru higher.", "The ground state leaves out spin–orbit coupling, which is strong on Ru, and can change or remove the moments, and with them the order and any gap."]}}